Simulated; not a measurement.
{"formula": "Al2S2IBr", "space_group": "Cm", "property": "band gap", "method": {"name": "HSE06, without phonons or spin–orbit coupling, but for the values that name the coupling", "program": "dft", "known_error": "In our tests on 150 semiconductors to which it gave 1 to 4 eV, HSE06 missed the measured gap by 0.3 eV on average, and was up to about 1 eV too narrow in ionic ones."}, "notes": ["The change that spin–orbit coupling makes to the gap is from HSE06 made self-consistent with it.", "In our tests on 16 gaps under 4 eV, HSE06 with the coupling was 0.2 eV narrower than measured on average, and it can be 1 eV narrower in an ionic crystal.", "Coordinates of k are in the reciprocal axes of the conventional cell."], "values": {"band_gap_eV": 2.75, "gap_type": "direct", "valence_top_at": "zone-boundary point k = (1, 0, 0)", "conduction_bottom_at": "zone-boundary point k = (1, 0, 0)", "least_direct_gap_eV": 2.75, "band_gap_with_spin_orbit_eV": 2.67, "gap_type_with_spin_orbit": "indirect, but nearly direct", "least_direct_gap_with_spin_orbit_eV": 2.69}, "structure": {"cell": {"a": 14.27, "b": 3.761, "c": 6.837, "beta": 112.67}, "sites": [["Al", "2a", 0, 0, 0], ["Al", "2a", 0.3523, 0, 0.0949], ["S", "2a", 0.5274, 0, 0.21], ["S", "2a", 0.824, 0, 0.8848], ["I", "2a", 0.2831, 0, 0.3744], ["Br", "2a", 0.0667, 0, 0.7498]], "relaxed_in": "r²SCAN+rVV10", "starting_structure": "a calculated one from the Open Quantum Materials Database"}, "ground_state": {"method": "r²SCAN+rVV10", "program": "dft", "energy_above_hull_meV_per_atom": 35, "band_gap_eV": 2.26, "band_gap_with_spin_orbit_eV": 2.19, "magnetic_order": "none"}, "notes_on_the_results": {"notes": ["The conduction bands are as low at a point near k = (0.5, 0, 0.07), to within 0.01 eV."]}, "run_times": {"this_property": ["HSE06 single point with band energies, 2 runs (6 atoms): 7 s (36 k-points, bands at 1 k-point) and 23 s (72 k-points, bands at 5 k-points) on 16 vCPUs (Intel Xeon).", "HSE06+SOC single point with band energies (6 atoms, 36 k-points, bands at 1 k-point): 67 s on 16 vCPUs (Intel Xeon).", "Together these used 26 vCPU-minutes."]}}